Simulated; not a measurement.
{"material": "amorphous Ge₄₅Te₅₀Se₅", "nominal_atomic_percent": {"Ge": 45.0, "Se": 5.0, "Te": 50.0}, "how_its_cells_were_made": "A learned potential (a NEP) cooled 6 melts of about 100 atoms (starting temperature 1200 K) at 0.7 to 2.1 K/ps, under 0.3 GPa, and another, PET-MAD, annealed them. VASP, in r²SCAN+rVV10 without spin, then relaxed each glass's atoms and volume at 0 K. The melts were cooled under a load, which was chosen to bring six trial glasses near their measured densities. So fast a quench leaves more disorder than a real glass has, and the composition may really crystallise or unmix.", "remarks": ["Some of these results are doubtful; see the notes after them."], "cell": "Number 4 of 5. One cell's values scatter about the glass's.", "atoms_in_the_cell": {"Ge": 45, "Se": 5, "Te": 50}, "structure": {"method": "A learned potential's quench, last relaxed in r²SCAN+rVV10 by our DFT code.", "cubic_cell_side_angstrom": 14.452, "positions_angstrom": {"Ge": [[0.68, 10.81, 6.27], [0.89, 14.26, 7.79], [3.27, 3.03, 12.06], [11.15, 12.01, 0.44], [11.38, 11.45, 11.61], [9.84, 6.2, 1.88], [6.63, 3.68, 9.52], [2.5, 6.66, 3.94], [6.87, 1.27, 12.35], [10.61, 12.56, 9.29], [7.09, 0.06, 8.73], [5.15, 11.77, 3.37], [2.91, 11.93, 0.3], [7.93, 10.48, 6.93], [3.22, 4.44, 5.0], [1.54, 3.6, 1.82], [6.51, 8.38, 6.97], [11.73, 11.8, 5.64], [14.07, 4.42, 7.32], [10.88, 3.76, 4.83], [14.11, 10.4, 13.93], [12.98, 6.88, 8.06], [3.39, 7.98, 11.73], [9.7, 0.86, 2.48], [13.26, 5.24, 11.56], [4.2, 12.45, 7.47], [1.64, 9.39, 2.8], [2.61, 6.46, 8.26], [7.05, 5.27, 5.88], [10.71, 8.59, 13.8], [7.39, 7.46, 13.61], [8.52, 3.26, 5.42], [14.29, 1.66, 10.98], [10.55, 2.37, 10.33], [2.66, 6.91, 13.96], [13.81, 7.13, 5.49], [3.85, 14.25, 0.05], [6.69, 7.75, 10.46], [6.13, 5.28, 13.89], [9.83, 3.29, 14.21], [3.87, 13.04, 11.12], [2.37, 0.79, 3.78], [11.17, 8.86, 7.85], [2.65, 1.66, 8.16], [7.46, 12.83, 5.99]], "Se": [[8.98, 7.45, 11.88], [12.12, 9.95, 1.14], [1.78, 7.62, 6.15], [5.51, 1.48, 10.19], [3.69, 3.01, 3.04]], "Te": [[1.39, 2.81, 6.01], [2.35, 10.96, 12.38], [1.82, 0.66, 12.4], [4.99, 5.69, 11.34], [10.67, 6.33, 4.42], [0.84, 11.89, 1.9], [9.15, 10.16, 9.28], [4.0, 10.71, 5.5], [5.66, 9.23, 12.6], [5.93, 11.94, 9.42], [12.9, 10.92, 8.01], [0.65, 3.91, 9.83], [8.47, 8.42, 1.39], [11.5, 2.74, 2.52], [7.6, 1.27, 4.05], [1.45, 4.51, 13.62], [0.13, 5.29, 3.47], [8.17, 6.5, 7.91], [6.19, 7.38, 4.56], [11.13, 13.12, 2.83], [0.57, 7.95, 0.74], [8.59, 2.57, 7.92], [12.81, 13.11, 13.17], [11.36, 5.48, 9.63], [8.59, 3.78, 11.71], [9.98, 9.56, 5.5], [0.69, 1.16, 1.64], [14.44, 13.4, 5.46], [13.61, 9.54, 4.24], [9.06, 14.29, 10.77], [7.73, 11.8, 3.48], [7.97, 4.33, 1.53], [12.41, 2.66, 12.54], [12.17, 2.64, 6.82], [4.5, 0.43, 6.59], [0.52, 7.74, 9.59], [9.02, 0.7, 14.45], [5.15, 2.65, 14.05], [9.23, 11.16, 13.32], [4.39, 8.59, 8.59], [4.47, 6.29, 1.28], [9.93, 13.67, 6.62], [1.99, 12.1, 8.83], [4.91, 4.32, 7.08], [5.88, 13.2, 13.12], [11.8, 6.11, 0.21], [4.7, 14.24, 2.58], [4.51, 10.14, 1.46], [12.61, 9.08, 11.82], [13.18, 14.44, 9.33]]}}, "density": {"method": "The volume that VASP's r²SCAN+rVV10 gave after the learned potential's quench.", "known_error": "It was about 4% under the measured density in 32 chalcogenide glasses and films.", "g_per_cm3": 5.52}, "thermal_conductivity": {"method": "Calculated by the harmonic theory of Allen and Feldman, in r²SCAN+rVV10 without spin, by our plane-wave PAW DFT code. That relaxed the cell's atoms again at its volume, to 0.003 eV/Å, and found its force constants by perturbation theory, at 300 eV and Γ. They were interpolated to 4×4×4 wavevectors. The long-ranged forces of the Born charges are left out in this cell, where the filled and empty levels at that k-point, which may be a defect's, lie within 0.5 eV, and the levels there are smeared by 0.05 eV. A mode's diffusivity sums its couplings to the others by the heat flux, and we gave that sum's delta function a Gaussian's standard deviation of 0.32 meV, which is four spacings of the lower half of the modes. The modes have Bose–Einstein statistics, and the structure is frozen at every temperature. Anharmonicity, the long free paths of sound waves, any electrons' heat and a film's interfaces are left out.", "known_error": "It usually reads low, and it failed its check on changes. For about 35 chalcogenide glasses and films at room temperature, it gave a median of about 0.75 of the measured value, and 0.6 to 1.15 for eight in ten. Most bulk selenides read about 0.7, as did Ge₂Sb₂Te₅, the best-measured film, while one laboratory's films and two Te-rich glasses mostly read high. It followed the changes among bulk Ge–Ga–Se glasses, but among like tellurides it did worse than assuming none. Other temperatures are unchecked, and many such glasses soften or crystallise below 600 K.", "at_300_k_w_per_m_k": 0.17, "along_x_y_and_z_at_300_k_w_per_m_k": [0.17, 0.167, 0.173], "by_temperature_w_per_m_k": {"100 K": 0.157, "150 K": 0.165, "200 K": 0.168, "250 K": 0.169, "300 K": 0.17, "400 K": 0.171, "500 K": 0.171, "600 K": 0.171}}, "notes_on_the_results": {"remarks": ["2 of the 6 melts showed Bragg peaks at first, and ended amorphous only when cooled again, faster.", "1 of the 6 melts ended with crystallites or stacked layers, and is left out."]}, "run_times": ["r²SCAN+rVV10 relaxation, perturbation theory and Allen–Feldman sums in our DFT code (100 atoms): 629 s on 16 vCPUs (AMD EPYC)."]}